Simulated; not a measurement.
{"formula": "Cs2ZnSn3Se8", "space_group": "P2_12_12_1", "property": "a calculation that gave no result", "of": "a U for most anions' p and metals' d shells, and the gap", "method": {"name": "ACBN0, starting from the crystal as relaxed in r²SCAN+rVV10", "program": "Octopus 16.4", "in_general": "ACBN0 gives most anions' p shells and most metals' filled or filling d shells a U, from their Hartree–Fock energy, self-consistently in PBEsol without spin–orbit coupling. Its orbitals aren't orthogonalised, which can change gaps by 1 eV. A magnet starts from its ground state's order, and its orbitals' states aren't searched. On 67 crystals, four magnetic, our tests missed measured gaps by 0.5 eV on average, and by up to 2.4. Our own scripts read the gaps from them."}, "notes": ["Its times may leave out other runs that it had begun."], "structure": {"cell": {"a": 7.833, "b": 12.569, "c": 18.417}, "sites": [["Cs", "4a", 0.2215, 0.1821, 0.1565], ["Cs", "4a", 0.2492, 0.1228, 0.5523], ["Zn", "4a", 0.0129, 1.0004, 0.3454], ["Sn", "4a", 0.002, 0.4875, 0.651], ["Sn", "4a", 0.224, 0.429, 0.9853], ["Sn", "4a", 0.2419, 0.4444, 0.3201], ["Se", "4a", 0.0085, 0.121, 0.9564], ["Se", "4a", 0.012, 0.1213, 0.7421], ["Se", "4a", 0.0341, 0.8904, 0.2342], ["Se", "4a", 0.0405, 0.8777, 0.4496], ["Se", "4a", 0.232, 0.622, 0.1564], ["Se", "4a", 0.2292, 0.3577, 0.8545], ["Se", "4a", 0.2397, 0.6273, 0.9516], ["Se", "4a", 0.2469, 0.1319, 0.3507]], "relaxed_in": "r²SCAN+rVV10", "starting_structure": "a measured one from the Crystallography Open Database"}, "notes_on_the_results": {"notes": ["The calculation was stopped at our limit on time or memory, which doesn't show that ACBN0 fails here."]}, "run_times": {"this_calculation": ["Octopus, PBEsol ACBN0 self-consistent DFT+U ground state, unfinished (56 atoms, 2×2×2 k-mesh, 46×74×108 real-space grid): 2.2 h on 60 vCPUs (Intel Xeon)."]}}